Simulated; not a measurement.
{"formula": "Hf5Si3", "space_group": "P6_3/mcm", "property": "lattice thermal conductivity", "of": {"temperature_K": 600}, "method": {"name": "the phonons' Boltzmann equation with three-phonon, four-phonon and isotope scattering but none by electrons, and wave-like tunnelling between branches, on forces from r²SCAN", "program": "The DFT code, phono3py 4.13 and FourPhonon 1.3, with our own scripts for the force constants", "known_error": "In our test on six metals, against the lattice's part in published calculations that have the electrons' scattering, three came within 15% and three were about 2 to 4 times too high, and four carbides and nitrides that we checked for their high values were 4 to 9 times too high."}, "notes": ["The conductivity is a mean over directions, for the perfect lattice as it is at 0 K, whether or not that survives to this temperature.", "The force constants were fitted to the forces in 54 randomly displaced supercells, without the long-range forces of Born charges, which need a gap.", "In r²SCAN the crystal has no gap, or one of under 0.1 eV. Heat that electrons carry, which is most of a good metal's, is left out, and so is their scattering of phonons. In our test, InAs, InSb and black phosphorus, whose calculated gaps are under 0.1 eV, came within 13% of their measured conductivities. Cu, TiC and θ-TaN came within 15% of the lattice's part in published calculations that have that scattering, but W was 4 times as high. Al was about 2 to 3.5 times as high as published even without it. TiN, HfN, TaC and NbC, which were checked for their high values, were 4 to 9 times as high as published lattice parts.", "The strongest bonds set the cubic forces' share, which says little of a loosely held atom.", "The carriers' medians are weighted by the heat that each mode carries, and that of the free path needn't be the product of the other two. These medians follow whichever modes still carry the heat, so more scattering can raise them.", "The carriers' speed along a direction is only its part that way, and the figures that name no direction are of the mean.", "Branches are counted from the lowest at each wavevector.", "The phonons' mesh has 441 wavevectors, and a listed mode's share of the heat is that of all its equivalent wavevectors together. The modes nearest Γ also stand for the longer waves that the mesh misses, so their shares, and those of the lowest frequencies, depend on the mesh.", "Tunnelling between branches is in the conductivity, and is left out of the shares of the heat and of the medians. Tunnelling isn't calculated again for any figure in grains, with one isotope or without four-phonon scattering.", "The grains' walls are taken to scatter every phonon.", "The heat capacity and the diffusivity too are the vibrations' alone.", "The supercells' electrons are smeared by 0.2 eV, which weakens any anomaly that comes from the Fermi surface.", "Wavevectors q are in the reciprocal axes of the conventional cell.", "The values leave out spin–orbit coupling."], "caution": "Some of these results are doubtful; see the notes after them.", "structure": {"cell": {"a": 7.863, "c": 5.479}, "sites": [["Hf", "4d", "1/3", "2/3", 0], ["Hf", "6g", 0.2529, 0, 0.25], ["Si", "6g", 0.6096, 0, 0.25]], "relaxed_in": "r²SCAN", "starting_structure": "a calculated one from the Materials Project"}, "values": {"conductivity_W_per_m_K": 8.5, "conductivity_by_axis_W_per_m_K": {"a": 6.2, "b": 6.2, "c": 13}, "isotopically_pure_conductivity_W_per_m_K": 8.6, "conductivity_in_100_nm_grains_W_per_m_K": 5.2, "lattice_thermal_diffusivity_mm2_per_s": 3.8, "isochoric_heat_capacity_MJ_per_m3_K": 2.21, "heat_carriers": {"median_free_path_nm": 59, "median_speed_km_per_s": 2.6, "median_lifetime_ps": 26, "percent_of_heat_capacity_that_carries_half_the_heat": 1.7}, "heat_carriers_along_the_best_direction": {"median_speed_km_per_s": 2.2, "median_lifetime_ps": 20, "percent_of_heat_capacity_that_carries_half_the_heat": 2.0}, "heat_carriers_along_the_worst_direction": {"median_speed_km_per_s": 1.9, "median_lifetime_ps": 29, "percent_of_heat_capacity_that_carries_half_the_heat": 0.48}, "frequency_below_which_heat_is_carried_cm-1": {"50%": 66, "90%": 170}, "percent_of_heat_by_frequency_cm-1": {"0 to 20": 4, "20 to 40": 14, "40 to 60": 21, "60 to 80": 27, "80 to 100": 12, "100 to 120": 3, "120 to 140": 3, "140 to 160": 3, "160 to 180": 6, "180 to 200": 4, "over 200": 2}, "percent_of_heat_by_branch": {"1": 19, "2": 24, "3": 25, "4": 2, "5": 2, "6": 4, "7 to 48": 24}, "modes_that_carry_the_most_heat": [{"branch": 3, "at": "q = (1/7, 0, 1/9)", "equivalent_wavevectors": 12, "frequency_cm-1": 46, "speed_km_per_s": 4.4, "lifetime_ps": 27, "percent_of_heat": 3.8}, {"branch": 3, "at": "q = (1/7, 0, 0)", "equivalent_wavevectors": 6, "frequency_cm-1": 35, "speed_km_per_s": 4.9, "lifetime_ps": 32, "percent_of_heat": 3.1}, {"branch": 3, "at": "q = (1/7, 1/7, 1/9)", "equivalent_wavevectors": 12, "frequency_cm-1": 64, "speed_km_per_s": 3.8, "lifetime_ps": 34, "percent_of_heat": 2.9}, {"branch": 3, "at": "q = (1/7, 0, 2/9)", "equivalent_wavevectors": 12, "frequency_cm-1": 69, "speed_km_per_s": 3.6, "lifetime_ps": 35, "percent_of_heat": 2.6}, {"branch": 3, "at": "q = (1/7, 1/7, 0)", "equivalent_wavevectors": 6, "frequency_cm-1": 59, "speed_km_per_s": 4.3, "lifetime_ps": 47, "percent_of_heat": 2.6}, {"branch": 2, "at": "q = (1/7, 0, 1/9)", "equivalent_wavevectors": 12, "frequency_cm-1": 31, "speed_km_per_s": 3.1, "lifetime_ps": 35, "percent_of_heat": 2.4}, {"branch": 2, "at": "q = (1/7, 0, 0)", "equivalent_wavevectors": 6, "frequency_cm-1": 20, "speed_km_per_s": 2.9, "lifetime_ps": 70, "percent_of_heat": 2.3}, {"branch": 1, "at": "q = (1/7, 0, 0)", "equivalent_wavevectors": 6, "frequency_cm-1": 19, "speed_km_per_s": 2.7, "lifetime_ps": 73, "percent_of_heat": 2.2}], "heat_capacity_weighted_anharmonic_linewidth_percent_of_frequency": 1.7, "cubic_forces_at_classical_thermal_displacements_percent_of_harmonic": 17, "four_phonon_percent_of_heat_carrying_phonons_scattering": 13, "tunnelling_percent_of_conductivity": 1}, "ground_state": {"method": "r²SCAN", "program": "dft", "energy_above_hull_meV_per_atom": 38, "magnetic_order": "none"}, "notes_on_the_results": {"notes": ["Its phonons live so long that scattering by electrons, which is left out, may well dominate. So the conductivity may be several times too high, and fall too fast with temperature.", "The conductivity would be 20% higher without four-phonon scattering, and 1% lower in the relaxation-time approximation.", "Our own correction for the longest sound waves, which phono3py's mesh samples poorly, gives 9% of the conductivity.", "A separate calculation of its harmonic spectrum, by frozen waves, found no imaginary mode at its own wavevectors."]}, "run_times": {"this_property": ["Drawing of randomly displaced supercells: 1 s on 4 vCPUs (AMD EPYC).", "r²SCAN single point, 58 runs: from 33 s (48 atoms, 24 k-points) to 3.6 min (80 atoms, 36 k-points) on 16 vCPUs, summing to 87 min.", "phono3py and FourPhonon, phonon Boltzmann transport with three-phonon scattering and randomly sampled four-phonon processes, after a fit of force constants to given forces (16 atoms, 441 three-phonon q-points): 85 s on 16 vCPUs (AMD EPYC).", "Together these used 24 vCPU-hours."]}}